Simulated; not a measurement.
{"formula": "AuAsO2", "space_group": "C2", "property": "effective masses", "method": {"name": "r²SCAN+rVV10 without spin–orbit coupling or phonons, as the bare bands' conductivity masses, averaged over each edge's carriers at 300 K", "program": "The DFT code and BoltzTraP2 26.3.1", "known_error": "In our tests against HSE06 with spin–orbit coupling, r²SCAN's mean masses were 8% off for the electrons of 12 semiconductors and 13% off for the holes of nine, which were mostly too light."}, "notes": ["A carrier's mass is the harmonic mean over directions.", "The distance to the next band is the least at one k-point, among the states within 0.1 eV of the edge.", "Spin–orbit coupling on its heavy atoms can change the masses markedly.", "The remaining notes are on the crystal's structure and ground state.", "In our tests on compounds of Rh, Ir, Pd, Pt or Au with oxygen or a halogen, the gap in r²SCAN+rVV10 was typically 30 to 50% narrower than HSE06's, which may itself be too wide.", "With spin–orbit coupling a gap in r²SCAN+rVV10 is usually too narrow, so it needn't be nearer the real one than the gap without."], "values": {"electron_mass_mₑ": 0.32, "electron_masses_by_direction_mₑ": {"at 10° from c": 0.13, "at 10° from the normal to the bc plane": 0.82, "along b": 1.7}, "electron_density_of_states_mass_mₑ": 0.56, "effective_density_of_conduction_states_at_300_K_per_cm3": 1e+19, "conduction_bottom_at": "Γ", "distance_to_the_next_conduction_band_eV": 1.98, "hole_mass_mₑ": 0.34, "hole_masses_by_direction_mₑ": {"at 4° from c": 0.13, "at 4° from the normal to the bc plane": 1.4, "along b": 5.6}, "hole_density_of_states_mass_mₑ": 0.99, "effective_density_of_valence_states_at_300_K_per_cm3": 2.5e+19, "valence_top_at": "Γ", "distance_to_the_next_valence_band_eV": 1.9}, "structure": {"cell": {"a": 9.937, "b": 4.522, "c": 6.137, "beta": 93.74}, "sites": [["Au", "4c", 0.0062, 0, 0.2652], ["As", "4c", 0.2043, 0.1966, 0.8267], ["O", "4c", 0.1754, 0.4722, 0.0259], ["O", "4c", 0.1978, 0.8565, 0.3525]], "relaxed_in": "r²SCAN+rVV10", "starting_structure": "a calculated one from the Alexandria database"}, "ground_state": {"method": "r²SCAN+rVV10", "program": "dft", "energy_above_hull_meV_per_atom": 155, "magnetic_order": "none"}, "run_times": {"this_property": ["r²SCAN+rVV10 single point with band energies, 5 runs (8 atoms, 72 k-points): from 10 s (bands at 134 k-points) to 15 s (bands at 320 k-points) on 16 vCPUs (AMD EPYC), summing to 56 s.", "BoltzTraP2, band interpolation and Boltzmann transport (8 atoms, 3 bands, 654 irreducible k-points): 10 s on 4 vCPUs (AMD EPYC).", "Together these used 16 vCPU-minutes."]}}